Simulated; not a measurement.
{"material": "AuAl₂ with Ni on 1 of 7 Au sites", "family": "alloyed compounds of solder joints and wire bonds", "design": {"compound": "AuAl2", "pad_additive": "Ni", "pad_percent": 20, "solder_additive": "none", "solder_percent": 40}, "formula": "Au6NiAl14", "started_from": "a measured structure of the plain compound (Wyckoff, Crystal Structures, volume 1, 1963; Crystallography Open Database 9008999)", "space_group_of_that_start": "Fm-3m", "method": "r²SCAN, at 0 K, with the cell and atoms relaxed and without spin–orbit coupling", "check_against_measurements": {"summary": "For plain compounds the change of volume passed its check against diffraction, where differences between two missed by 1.6 percentage points (root mean square, 106 crystals), or 2.1 for those of Fe and Co (19). So did an additive's effect on it in alloys without Fe or Co, missing by 0.8 in 10 series. The heat was compared with calorimetry on 52 crystals, and on 11 additions, whose effects it missed by 3.7 kJ for each mole of atoms, against a bar of 2.5, and the energy above rivals is unchecked.", "properties": {"change of volume": {"bar": "missed, with an error in an additive's effect of 1.01 percentage points in alloys with Fe or Co, the only ones that missed, against a bar of 1 and 1.7 for predicting no change", "least_change_taken_as_resolved": "2.2 percentage points"}, "heat of reaction": {"bar": "missed, with an error in a change of 11 kJ for each mole of atoms, against a bar of 8 and 27 for predicting no change", "least_change_taken_as_resolved": "11.1 kJ/mol of atoms"}}}, "warnings": "The compound is in the lowest of the ordered structures that were tried, which isn't always the one that is known, and it may form only when hot or under pressure. Most measured compounds of Cu, Ni, Fe and Co give out more heat than is calculated, so a positive heat needn't mean that one doesn't form. The rivals are the elements and a list of binary compounds, calculated in the same way, with no solid solutions or ternary compounds. Phonons aren't tested.", "volume_change_on_forming_from_the_solid_elements_percent": 9.51, "heat_of_formation_kJ_per_mole_of_atoms": -46.56, "energy_above_its_rivals_kJ_per_mole_of_atoms": 0.85, "rivals_lowest_mixture_by_shares_of_the_atoms": {"AuAl2": 0.857, "Ni2Al3": 0.079, "NiAl3": 0.063}, "largest_move_of_an_atom_on_relaxing_angstrom": 0.14, "largest_strain_of_the_cells_shape_percent": 0.0, "passes_the_test_of_stability": true, "test_of_stability": "On relaxing, no atom moves by over 0.6 Å and the cell's shape strains by at most 12%. The crystal also lies at most 5 kJ for each mole of atoms above its rivals, or, if the compound without additives already lies above its own rivals, at most 5 kJ more than that.", "volume_cubic_angstrom_per_atom": 17.653, "density_g_per_cm3": 7.249, "structure_before_relaxing": {"cell_angstrom": [[5.5914, 3.2282, 3.4511], [-5.5914, 3.2282, 3.4511], [0.0, -6.4564, 3.4511]], "symbols": ["Au", "Al", "Al", "Au", "Al", "Al", "Au", "Al", "Al", "Au", "Al", "Al", "Au", "Al", "Al", "Au", "Al", "Al", "Ni", "Al", "Al"], "fractional_positions": [[0.64286, 0.07143, 0.78571], [0.96429, 0.10714, 0.67857], [0.60714, 0.17857, 0.46429], [0.78571, 0.64286, 0.07143], [0.10714, 0.67857, 0.96429], [0.75, 0.75, 0.75], [0.92857, 0.21429, 0.35714], [0.25, 0.25, 0.25], [0.89286, 0.32143, 0.03571], [0.21429, 0.35714, 0.92857], [0.53571, 0.39286, 0.82143], [0.17857, 0.46429, 0.60714], [0.07143, 0.78571, 0.64286], [0.39286, 0.82143, 0.53571], [0.03571, 0.89286, 0.32143], [0.35714, 0.92857, 0.21429], [0.67857, 0.96429, 0.10714], [0.32143, 0.03571, 0.89286], [0.5, 0.5, 0.5], [0.82143, 0.53571, 0.39286], [0.46429, 0.60714, 0.17857]]}, "structure_after_relaxing": {"cell_angstrom": [[5.5772, 3.22, 3.4405], [-5.5772, 3.22, 3.4405], [0.0, -6.4399, 3.4405]], "symbols": ["Au", "Al", "Al", "Au", "Al", "Al", "Au", "Al", "Al", "Au", "Al", "Al", "Au", "Al", "Al", "Au", "Al", "Al", "Ni", "Al", "Al"], "fractional_positions": [[0.6421, 0.07056, 0.78306], [0.96454, 0.1071, 0.67828], [0.60169, 0.19567, 0.46622], [0.78306, 0.6421, 0.07056], [0.1071, 0.67828, 0.96454], [0.73639, 0.73639, 0.73639], [0.92944, 0.21694, 0.3579], [0.26361, 0.26361, 0.26361], [0.8929, 0.32172, 0.03546], [0.21694, 0.3579, 0.92944], [0.53378, 0.39831, 0.80433], [0.19567, 0.46622, 0.60169], [0.07056, 0.78306, 0.6421], [0.39831, 0.80433, 0.53378], [0.03546, 0.8929, 0.32172], [0.3579, 0.92944, 0.21694], [0.67828, 0.96454, 0.1071], [0.32172, 0.03546, 0.8929], [0.5, 0.5, 0.5], [0.80433, 0.53378, 0.39831], [0.46622, 0.60169, 0.19567]]}, "additives_sites": "One ordered arrangement, the lowest that the learned potential PET-MAD found on relaxing candidates. It also gave the starting volume.", "unused_percentage": "Where the design's additive is \"none\", nothing is added, and the percentage beside it has no effect.", "run_times": ["search of arrangements with the learned potential PET-MAD (21 atoms): 16 s on 16 vCPUs (AMD EPYC).", "r²SCAN relaxation of the cell, 2 runs (21 atoms): 94 to 222 s each on 16 vCPUs (AMD EPYC, Intel Xeon).", "r²SCAN bands in the DFT code (21 atoms): 28 s on 16 vCPUs (Intel Xeon)."]}